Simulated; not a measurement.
{"formula": "K2LiBP2O8", "space_group": "P2_1/c", "property": "band gap under pressure", "method": {"name": "r²SCAN, from cells of slightly less and more volume with the shape and atoms relaxed, at 0 K", "program": "dft", "known_error": "In our tests of r²SCAN on nine mostly stiff crystals without moments, the gap's dE/d ln V was on average 1.0 eV from the measured one and its dE/dP 7 meV per GPa, though a soft crystal's error per GPa can be many times that."}, "notes": ["The remaining notes are on the crystal's structure and ground state.", "The gap in r²SCAN is typically 20 to 30% too narrow, by our tests."], "structure": {"cell": {"a": 8.344, "b": 8.8, "c": 12.331, "beta": 127.24}, "sites": [["K", "4e", 0.062, 0.2231, 0.0879], ["K", "4e", 0.2745, 0.7245, 0.3213], ["Li", "4e", 0.1912, 0.0834, 0.8811], ["B", "4e", 0.4656, 0.5864, 0.1249], ["P", "4e", 0.2074, 0.077, 0.3914], ["P", "4e", 0.4714, 0.6057, 0.6713], ["O", "4e", 0.0647, 0.0069, 0.2525], ["O", "4e", 0.1275, 0.2177, 0.4135], ["O", "4e", 0.2618, 0.5499, 0], ["O", "4e", 0.2956, 0.5569, 0.53], ["O", "4e", 0.3234, 0.0714, 0.7904], ["O", "4e", 0.41, 0.1259, 0.4187], ["O", "4e", 0.4459, 0.5404, 0.7794], ["O", "4e", 0.4498, 0.7187, 0.1905]], "relaxed_in": "r²SCAN", "starting_structure": "a calculated one from the Materials Project"}, "values": {"gap_slope_with_pressure_meV_per_GPa": 105, "gap_slope_with_log_volume_eV": -5.49, "least_direct_gap_slope_with_log_volume_eV": -5.35, "hydrostatic_bulk_modulus_GPa": 52.2}, "ground_state": {"method": "r²SCAN", "program": "dft", "energy_above_hull_meV_per_atom": 0, "band_gap_eV": 6.23, "magnetic_order": "none"}, "notes_on_the_results": {"notes": ["With 2% less and more volume (steps of 0.02 in ln V), and the shape and atoms relaxed, the pressure changes by +1.07 and −1.01 GPa, which is a bulk modulus of 52.2 GPa. Each 1% of volume changes a by 0.53%, b by 0.25% and c by 0.21%, and the angles too.", "The r²SCAN gap changes by +109 meV when squeezed and by −111 meV when stretched, so dE/d ln V is −5.49 eV and dE/dP is 105.1 meV per GPa.", "The least direct gap changes by +106 meV when squeezed and by −108 meV when stretched, so its dE/d ln V is −5.35 eV and its dE/dP is 102.5 meV per GPa."]}, "run_times": {"this_property": ["r²SCAN relaxation in a fixed cell, 9 runs (56 atoms, 54 k-points): from 46 s (3 steps) to 2.5 min (7 steps) on 16 vCPUs, summing to 13 min.", "r²SCAN single point with band energies, 3 runs (56 atoms, bands at 49 k-points): from 39 s (16 k-points) to 64 s (18 k-points) on 16 vCPUs, summing to 2.4 min.", "Together these used 4.1 vCPU-hours."]}}